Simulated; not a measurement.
{"step": "Hf(NH)I3* → HfI3* + NH*", "face": "HfN(100)", "about": "Part of a network of reactions for the thermal atomic layer deposition of HfN on itself. The slab was cut from the crystal at rev-vdW-DF2's lattice (a = 4.529 Å), and is 6.9 Å thick, with its lowest 50% of atoms held and Hf and N outermost. In rev-vdW-DF2 it had the lowest surface energy of 6 endings with the film's own formula, of 6 low-index faces that aren't polar, each in its smallest cell. In rev-vdW-DF2's tests of this slab with Cl, CO and an adatom, a finer k-mesh than the energies' moved an energy of adsorption by up to 0.02 eV (1.1%), a wider cell (where the site was the same) by 0.01 eV (0.6%), and more held layers by 0.07 eV (3.0%), where the percentages are of those energies' mean size. Its low work function can bring the program's warning of density in the vacuum, but 7.5 Å more vacuum moved the energies of NH₃, NH₂ and Br by at most 0.001 eV (0.1% of their binding). Vibrations are taken on a rigid slab, so by the reduced mass the stretch of a bond to one of its N, other than H's, can be a quarter or more too low.", "method": "Plane-wave PAW DFT in our DFT code. rev-vdW-DF2 made the structures and vibrations, from starts that learned potentials proposed, and r²SCAN+rVV10, optB88-vdW and RPBE are single points on those structures. optB88-vdW is close kin to rev-vdW-DF2, so their agreement shows little, and RPBE has no dispersion, so it binds large fragments too weakly. A star marks what is adsorbed. Each fragment is alone in its cell on a clean face, where a film that grows is crowded and rough. Energies are electronic, with no zero-point energy unless they say so. The slab is Hf40N40, with its lowest 40 atoms held, in a cell of 1.03 nm² by 22.5 Å, with a dipole correction. Its k-mesh is 2×2 shifted for structures and 3×3 for energies, which are extrapolated from a Gaussian smearing of 0.2 eV. Each energy had a search for lower electronic states. rev-vdW-DF2's also tested for a magnet, and the other methods have spin only where it found one. Wavenumbers are with the slab held still, so by the reduced mass the stretch of a bond to one of its atoms is too low, by up to about half where that atom is much the lighter. Reactants and products are each at their lowest found, and apart, from runs that aren't among those timed here. Atoms count as bonded within 1.22 times the sum of their covalent radii plus 0.1 Å, and hollows of different stacking aren't told apart.", "search": "The learned potential PET-MAD began 18 scans and 40 guesses with the bonds half made, and refined the lowest, which it also tried at 24 other places. Another learned potential climbed from 32 copies of the lowest tops. DFT tried 1 of the lowest paths, and a lower one may exist. Moves between sites and conformers are taken to be faster than the step. One calculator jumped between all these structures, which is the likely cause of any warning on its trajectory's energy.", "known_errors": ["Against 15 barriers of small molecules on Ru, Rh, Ir and NiAl, derived from measurements (three are those of functionals that match molecular beams, one of them RPBE), the mean absolute error was 0.41 eV (46% of the mean size) in rev-vdW-DF2, 0.50 (55%) in r²SCAN+rVV10, 0.35 (39%) in optB88-vdW and 0.16 (18%) in RPBE. On average rev-vdW-DF2 put the 7 from the gas 0.56 eV (77%) too low, the 5 splittings on the surface 0.29 eV (31%) too low and the 3 recombinations 0.28 eV (22%) too high. In rev-vdW-DF2, 29 differences between them of over 0.2 eV (0.87 on average) were 58% off, and 86% had the right sign. So rev-vdW-DF2 missed our pass mark (0.2 eV and 25%, with differences under 50% off and 85% right in sign). RPBE met it. Trends between faces are barely tested. No measured case had a halogen, a precursor or a large ligand, or was on Mo or a silicide.", "In all 26 whole reactions that were checked against tabulated enthalpies (of metal halides, carbonyls and RuO₄), all four methods put the way from the gaseous precursor to the film too far uphill, by a mean 1.6 to 1.9 eV a molecule (47% to 57% of the mean size). Their spread doesn't show this error, and how it's shared among the steps is unknown.", "A random 162 steps were searched again on PET-MAD alone, about three times as hard and from another seed. In rev-vdW-DF2 its top was over 0.1 eV lower (about 14% of a typical barrier) in 24, and that much higher in 11. Only 10 of the lower ones were converged saddles that lead to the products, and those were at most 0.5 eV lower.", "As a test of the program alone, VASP made r²SCAN+rVV10 single points on the same structures for 1099 steps of smaller fragments without spin. Its barriers differed from our DFT code's by a mean 0.004 eV (0.6% of their mean size), and by at most 0.03."], "outcome": "In DFT a rough band between a minimum of the reactants and one of the products showed no saddle above both, so the top is the highest minimum on it.", "top_above_the_reactants_eV": {"rev-vdW-DF2": 2.53, "r²SCAN+rVV10": 2.45, "optB88-vdW": 2.44, "RPBE": 2.4, "range": "0.13 eV, 5% of their mean size (0.09 eV without RPBE)"}, "reaction_energy_eV": {"rev-vdW-DF2": 2.25, "r²SCAN+rVV10": 2.12, "optB88-vdW": 2.16, "RPBE": 1.93, "range": "0.32 eV, 15% of their mean size (0.13 eV without RPBE)", "signs": "agree"}, "rates": {"about": "By transition-state theory, at kT/h over the highest in free energy of the top and the two sides, with no tunnelling, diffusion or count of equivalent paths. Where two fragments meet, a constant is per site, and is to be multiplied by both coverages. The adsorbate's atoms vibrate harmonically on a rigid slab, with imaginary modes and those under 50 cm⁻¹ raised to that, which understates the entropy of what is loosely bound.", "°C": [200, 300, 400], "forward": {"rev-vdW-DF2_zero_point_change_to_the_top_eV": -0.01, "rev-vdW-DF2_prefactor_over_the_top_at_300_°C_per_s": "4.3e+13", "log10_rate_constant_per_s": {"rev-vdW-DF2": [-13.3, -8.5, -5.1], "r²SCAN+rVV10": [-12.4, -7.8, -4.5], "optB88-vdW": [-12.3, -7.7, -4.5], "RPBE": [-11.9, -7.4, -4.2], "range": [1.4, 1.1, 0.9], "range_without_RPBE": [1.0, 0.8, 0.6]}}, "backward": {"rev-vdW-DF2_zero_point_change_to_the_top_eV": 0.0, "rev-vdW-DF2_prefactor_over_the_top_at_300_°C_per_s": "1.0e+13", "log10_rate_constant_per_s": {"rev-vdW-DF2": [9.9, 10.5, 11.0], "r²SCAN+rVV10": [9.5, 10.2, 10.6], "optB88-vdW": [9.9, 10.5, 10.9], "RPBE": [8.0, 8.9, 9.6], "range": [1.9, 1.6, 1.4], "range_without_RPBE": [0.4, 0.3, 0.4]}}}, "in_rev-vdW-DF2": {"apart": {"Hf(NH)I3*": "Hf to 4 Hf and 1 N; I to 1 Hf (×3); N to 1 Hf", "HfI3*": "Hf to 4 Hf and 1 N; I to 1 Hf (×3)", "NH*": "N to 1 Hf"}, "along_the_path": {"before": {"eV_against_the_top_on_the_structures_mesh": -2.57, "parting_Hf1–N5_Å": 1.98, "bonded": "Hf to 4 Hf and 1 N; I to 1 Hf (×3); N to 1 Hf"}, "top": {"eV_against_the_top_on_the_structures_mesh": 0.0, "parting_Hf1–N5_Å": 4.54, "bonded": "Hf to 4 Hf and 1 N; I to 1 Hf (×3); N to 1 Hf"}, "after": {"eV_against_the_top_on_the_structures_mesh": 0.0, "parting_Hf1–N5_Å": 4.54, "bonded": "Hf to 4 Hf and 1 N; I to 1 Hf (×3); N to 1 Hf"}}, "at_the_top": {"bonds_to_the_slab_Å": {"Hf1–N(s)": [2.14], "Hf1–Hf(s)": [3.11, 3.13, 3.17, 3.18], "I2–Hf(s)": [3.0], "I3–Hf(s)": [2.95], "I4–Hf(s)": [3.01], "N5–Hf(s)": [1.87]}, "own_bonds_Å": {"Hf1–I2": 2.83, "Hf1–I3": 2.86, "Hf1–I4": 2.83, "N5–H6": 1.02}, "bader_charge_e": -1.41, "bader_charges_e": {"Hf1": 1.3, "I2": -0.58, "I3": -0.56, "I4": -0.59, "N5": -1.32, "H6": 0.34}, "work_function_eV": {"clean": 2.87, "with_it": 3.8}, "d_band_centre_of_the_bonded_atoms_when_clean_eV": 1.44, "moment_of_the_cell_μB": 0.81, "largest_move_of_a_slab_atom_Å": 0.48, "wavenumbers_cm-1": "30 35 42 53 61 80 82 89 117 126 140 152 158 163 512 554 741 3496", "structure_Å": "Hf1 0.00 0.00 2.14; I2 -1.53 -2.25 2.92; I3 2.41 -1.33 2.91; I4 0.95 2.54 2.96; N5 -4.53 0.17 2.16; H6 -4.29 0.26 3.14; Hf(s) -2.02 1.01 0.00; Hf(s) 1.07 2.07 -0.01; Hf(s) 2.12 -1.02 0.00; Hf(s) -0.97 -2.05 -0.02; N(s) 0.07 0.00 0.00; Hf(s) -4.95 0.02 0.34"}}, "notes": ["The top's structure and vibrations were found without spin. Its single point has spin, which lowers it by 0.03 eV in rev-vdW-DF2."], "run_times": ["a search for a fragment's poses with the learned potential PET-MAD (86 atoms): 517 s on 16 vCPUs (AMD EPYC).", "a search for a step's saddles with the learned potential PET-MAD (86 atoms): 480 s on 16 vCPUs (Intel Xeon).", "rev-vdW-DF2 search for a saddle and its ends in our DFT code, with the learned potential PET-MAD choosing the steps (86 atoms): 2,361 s on 16 vCPUs (AMD EPYC).", "rev-vdW-DF2 relaxation of a slab in our DFT code (80 atoms): 41 s on 16 vCPUs (AMD EPYC).", "rev-vdW-DF2 single point on a slab in our DFT code, with a search for lower electronic states, 3 runs (80 to 86 atoms): 29 to 1,286 s each on 16 vCPUs (AMD EPYC, Intel Xeon).", "r²SCAN+rVV10 single point on a slab in our DFT code, with a search for lower electronic states, 2 runs (80 to 86 atoms): 399 to 1,051 s each on 16 vCPUs (AMD EPYC, Intel Xeon).", "optB88-vdW single point on a slab in our DFT code, with a search for lower electronic states, 2 runs (80 to 86 atoms): 164 to 422 s each on 16 vCPUs (AMD EPYC, Intel Xeon).", "RPBE single point on a slab in our DFT code, with a search for lower electronic states, 2 runs (80 to 86 atoms): 51 to 818 s each on 16 vCPUs (AMD EPYC).", "searches for saddles and their ends with a learned potential, and not DFT (86 atoms): 27 s on one shared H100.", "rev-vdW-DF2 force constants of an adsorbate by finite differences in our DFT code (86 atoms): 785 s on 16 vCPUs (AMD EPYC)."]}